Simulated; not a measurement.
{"formula": "Hf3Ru3GeAs2", "space_group": "P-62m", "property": "Bader charges", "method": {"name": "r²SCAN, with Bader's analysis of the density", "program": "our DFT code", "known_error": "In our tests on over 100 crystals, our DFT code's and VASP's mean charges of an element differed by 0.01 e in the median, and by about 0.3 e at most, in perchlorates, where our DFT code's match a calculation with all the electrons."}, "notes": ["A Bader charge is not an oxidation state: in a salt it's usually smaller, and in an alloy it also counts how the atoms share the space.", "Our own script averages the atoms' charges, and gives any maximum of the density on a bond between two like atoms of a non-metal or metalloid to those atoms.", "Electrons between the atoms, as in an electride, count as an atom's unless the density has a maximum there.", "The values leave out spin–orbit coupling."], "values": {"mean_charges_e": {"Hf": 1.66, "Ru": -0.73, "Ge": -0.27, "As": -1.27}, "mean_basin_volumes_Å3": {"Hf": 13.3, "Ru": 17.8, "Ge": 14.2, "As": 18.7}}, "structure": {"cell": {"a": 6.571, "c": 3.874}, "sites": [["Hf", "3f", 0.4214, 0, 0], ["Ru", "3g", 0.7544, 0, 0.5], ["Ge", "1a", 0, 0, 0], ["As", "2d", "1/3", "2/3", 0.5]], "relaxed_in": "r²SCAN", "starting_structure": "a calculated one, made by putting other elements into a structure from the Materials Project or the Crystallography Open Database and relaxing it with the learned potential PET-OMat"}, "ground_state": {"method": "r²SCAN", "program": "our DFT code", "energy_above_hull_meV_per_atom": 0, "magnetic_order": "none"}, "run_times": {"this_property": ["Our DFT code, r²SCAN single point with Bader charges (9 atoms, 832 k-points): 46 s on 4 vCPUs (AMD EPYC)."]}}